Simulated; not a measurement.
{"formula": "KSrPO4", "space_group": "Pnma", "property": "effective masses", "method": {"name": "r²SCAN without spin–orbit coupling or phonons, as the bare bands' conductivity masses, averaged over each edge's carriers at 300 K", "program": "The DFT code and BoltzTraP2 26.3.1", "known_error": "We have no test on bands as narrow as its holes', whose masses depend strongly on the functional, and whose real carriers often hop as small polarons, while in our tests the electrons' masses of 12 semiconductors were 8% off HSE06's."}, "notes": ["A carrier's mass is the harmonic mean over directions.", "The distance to the next band is the least at one k-point, among the states within 0.1 eV of the edge.", "The remaining notes are on the crystal's structure and ground state.", "The gap in r²SCAN is typically 20 to 30% too narrow, by our tests."], "structure": {"cell": {"a": 7.347, "b": 5.549, "c": 9.631}, "sites": [["K", "4c", 0.1571, 0.25, 0.085], ["Sr", "4c", 0.4964, 0.25, 0.8035], ["P", "4c", 0.2279, 0.25, 0.4173], ["O", "4c", 0.0184, 0.25, 0.4237], ["O", "4c", 0.3059, 0.25, 0.5671], ["O", "8d", 0.207, 0.5215, 0.8402]], "relaxed_in": "r²SCAN", "starting_structure": "a measured one from the Crystallography Open Database"}, "values": {"electron_mass_mₑ": 0.48, "electron_masses_by_direction_mₑ": {"along b": 0.46, "along c": 0.49, "along a": 0.5}, "electron_density_of_states_mass_mₑ": 0.48, "effective_density_of_conduction_states_at_300_K_per_cm3": 8.3e+18, "conduction_bottom_at": "Γ", "distance_to_the_next_conduction_band_eV": 1.13, "hole_mass_mₑ": 4.1, "hole_masses_by_direction_mₑ": {"along b": 2.8, "along c": 4.2, "along a": 7.2}, "hole_density_of_states_mass_mₑ": 4.7, "effective_density_of_valence_states_at_300_K_per_cm3": 2.6e+20, "valence_top_at": "Γ", "distance_to_the_next_valence_band_eV": 0.0}, "ground_state": {"method": "r²SCAN", "program": "dft", "energy_above_hull_meV_per_atom": 0, "magnetic_order": "none"}, "run_times": {"this_property": ["r²SCAN single point with band energies, 6 runs (28 atoms, 24 k-points): from 11 s (bands at 30 k-points) to 30 s (bands at 320 k-points) on 16 vCPUs (AMD EPYC), summing to 2.2 min.", "BoltzTraP2, band interpolation and Boltzmann transport (28 atoms, 11 bands, 352 irreducible k-points): 10 s on 4 vCPUs (AMD EPYC).", "Together these used 37 vCPU-minutes."]}}